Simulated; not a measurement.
{"formula": "C14H14I2N2O2Pt", "space_group": "P2_1/c", "property": "electric field gradients and quadrupole couplings", "method": {"name": "r²SCAN+rVV10", "program": "dft", "known_error": "In our tests on 74 crystals, 83 quadrupole couplings of various elements lay typically 10% from the measured ones, and within 25% four times in five, though small ones can be far off."}, "notes": ["The gradients are for atoms at rest. Vzz is the tensor's principal value of largest size. A coupling is the size of eQVzz/h, for the isotope's tabulated quadrupole moment Q (Stone, IAEA, INDC(NDS)-0833, 2021). A site's number counts its element's sites in the structure's order.", "Spin–orbit coupling is left out, which can move the gradients at and beside Pt and I. In our tests it moved some heavy elements' by next to nothing, and Bi's in Bi₂Se₃ by over half.", "Our tests had no ²H, and no ¹⁴N in a molecule. Where water or a CH₃, NH₃ or NH₄ group turns, a measured coupling is an average, and can be far smaller.", "The remaining notes are on the crystal's structure and ground state.", "With spin–orbit coupling a gap in r²SCAN+rVV10 is usually too narrow, so it needn't be nearer the real one than the gap without."], "caution": "Some of these results are doubtful; see the notes after them.", "values": {"sites": {"N": {"Vzz_1e21_V_per_m2": -3.62, "asymmetry": 0.06, "isotope": "14N", "quadrupole_coupling_size_MHz": 1.79, "highest_NQR_line_MHz": 1.37}, "H1": {"Vzz_1e21_V_per_m2": 2.76, "asymmetry": 0.05, "isotope": "2H", "quadrupole_coupling_size_MHz": 0.191, "highest_NQR_line_MHz": 0.145}, "H2": {"Vzz_1e21_V_per_m2": 2.7, "asymmetry": 0.02, "isotope": "2H", "quadrupole_coupling_size_MHz": 0.187, "highest_NQR_line_MHz": 0.141}, "H3": {"Vzz_1e21_V_per_m2": 2.75, "asymmetry": 0.04, "isotope": "2H", "quadrupole_coupling_size_MHz": 0.19, "highest_NQR_line_MHz": 0.144}, "H4": {"Vzz_1e21_V_per_m2": 2.75, "asymmetry": 0.04, "isotope": "2H", "quadrupole_coupling_size_MHz": 0.19, "highest_NQR_line_MHz": 0.145}, "H5": {"Vzz_1e21_V_per_m2": 2.72, "asymmetry": 0.08, "isotope": "2H", "quadrupole_coupling_size_MHz": 0.188, "highest_NQR_line_MHz": 0.145}, "H6": {"Vzz_1e21_V_per_m2": 2.71, "asymmetry": 0.06, "isotope": "2H", "quadrupole_coupling_size_MHz": 0.187, "highest_NQR_line_MHz": 0.143}, "H7": {"Vzz_1e21_V_per_m2": 2.76, "asymmetry": 0.02, "isotope": "2H", "quadrupole_coupling_size_MHz": 0.191, "highest_NQR_line_MHz": 0.144}, "Pt": {"Vzz_1e21_V_per_m2": null}, "C1": {"Vzz_1e21_V_per_m2": 4.12, "asymmetry": 0.07}, "C2": {"Vzz_1e21_V_per_m2": -3.26, "asymmetry": 0.91}, "C3": {"Vzz_1e21_V_per_m2": 3.18, "asymmetry": 0.13}, "C4": {"Vzz_1e21_V_per_m2": -3.15, "asymmetry": 1.0}, "C5": {"Vzz_1e21_V_per_m2": 2.44, "asymmetry": 0.28}, "C6": {"Vzz_1e21_V_per_m2": -0.74, "asymmetry": 0.85}, "C7": {"Vzz_1e21_V_per_m2": 4.99, "asymmetry": 0.16}, "O": {"Vzz_1e21_V_per_m2": -18.4, "asymmetry": 0.31, "isotope": "17O", "quadrupole_coupling_size_MHz": 11.4, "highest_NQR_line_MHz": 3.35}, "I": {"Vzz_1e21_V_per_m2": 61.3, "asymmetry": 0.08, "Vzz_axis": "towards a neighbouring Pt", "isotope": "127I", "quadrupole_coupling_size_MHz": 1020, "highest_NQR_line_MHz": 306}}}, "structure": {"cell": {"a": 4.455, "b": 16.253, "c": 11.326, "beta": 101.33}, "sites": [["N", "4e", 0.0242, 0.1164, 0.0635], ["H", "4e", 0.0042, 0.1595, 0.6725], ["H", "4e", -0.0844, 0.0939, 0.4464], ["H", "4e", 0.2083, 0.0679, 0.5684], ["H", "4e", 0.2256, 0.7278, 0.2257], ["H", "4e", 0.2079, 0.5846, 0.3023], ["H", "4e", 0.258, 0.1582, 0.9343], ["H", "4e", 0.2695, 0.0538, 0.4184], ["Pt", "2a", 0, 0, 0], ["C", "4e", 0.014, 0.2224, 0.642], ["C", "4e", 0.1055, 0.6354, 0.3419], ["C", "4e", 0.1137, 0.7152, 0.3005], ["C", "4e", 0.1544, 0.1761, 0.0093], ["C", "4e", 0.1523, 0.2422, 0.5457], ["C", "4e", 0.1646, 0.0929, 0.477], ["C", "4e", 0.2849, 0.1789, 0.4756], ["O", "4e", 0.4756, 0.1982, 0.4166], ["I", "4e", 0.3565, 0.5512, 0.6983]], "relaxed_in": "r²SCAN+rVV10", "starting_structure": "a measured one from the Crystallography Open Database"}, "ground_state": {"method": "r²SCAN+rVV10", "program": "dft", "energy_above_hull_meV_per_atom": 219, "magnetic_order": "none"}, "notes_on_the_results": {"notes": ["In 10²¹ V/m², Vzz comes out as −8.04 (asymmetry 0.84) at Pt. That isn't given as a value, since it's what is left of large parts that cancel, on which our codes have disagreed.", "Among the atoms of I, Vzz lies along 2 different directions.", "By Löwdin's projections, I's p orbital along the axis of Vzz holds 1.52 electrons, and the two across it 1.94 each on average. These counts move charge from anions to cations, so they compare only between sites with like neighbours, and to about 0.03 electron. In our tests such counts followed large changes of a gradient, but not always those of about 10%.", "Where the asymmetry is near 1, Vzz's sign and axis say little.", "The remaining notes are on the crystal's structure and ground state.", "Its volume ends 7% smaller than in the measured structure from which it began. The calculation leaves out thermal and zero-point expansion.", "The ground state's band edges weren't searched for again with spin–orbit coupling, so its gap with that may be too wide.", "In our tests on crystals of molecules, so narrow a gap in r²SCAN+rVV10 was typically 25 to 40% narrower than HSE06's."]}, "run_times": {"this_property": ["r²SCAN+rVV10 single point with electric field gradients (70 atoms, 60 k-points): 22 s on 16 vCPUs (AMD EPYC).", "r²SCAN+rVV10 single point (70 atoms, 60 k-points): 25 s on 16 vCPUs (AMD EPYC).", "Together these used 13 vCPU-minutes."]}}